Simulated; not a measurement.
{"series": "Zn(C2H5)2* → Zn(C2H5)* + C2H5* on Rh(111)", "what_changes": "the layer that covers the face", "about": "These values are gathered from the members' own records, and the series may have further members that aren't given here. A pair of members is compared in the methods that have both. The methods disagree on it if two put it in opposite orders, each by more than any stated margin, and it's otherwise too close to tell if one is within that margin. Signs are counted likewise. A percentage is null where the mean size is within the margin. Agreement between methods doesn't show that they're right.", "quantities": [{"quantity": "the top above the free molecule, in eV", "methods_and_checks": ["Plane-wave PAW DFT. rev-vdW-DF2 made the structures and vibrations, from starts that learned potentials proposed, and r²SCAN+rVV10, optB88-vdW and RPBE are single points on those structures. optB88-vdW is close kin to rev-vdW-DF2, so their agreement shows little. RPBE has no dispersion, so it binds large fragments too weakly, to the slab and to each other. A star marks what is adsorbed. Energies are electronic, with no zero-point energy unless they say so. PET-MAD ran with D3 dispersion. A covered cell keeps its whole layer, and no barrier to getting through that is counted. Against 15 barriers of small molecules on Ru, Rh, Ir and NiAl, derived from measurements (three are those of functionals that match molecular beams, one of them RPBE), the mean absolute error was 0.41 eV (46% of the mean size) in rev-vdW-DF2, 0.50 (55%) in r²SCAN+rVV10, 0.35 (39%) in optB88-vdW and 0.16 (18%) in RPBE. On average rev-vdW-DF2 put the 7 from the gas 0.56 eV (77%) too low, the 5 splittings on the surface 0.29 eV (31%) too low and the 3 recombinations 0.28 eV (22%) too high. In rev-vdW-DF2, 29 differences between them of over 0.2 eV (0.87 on average) were 58% off, and 86% had the right sign. So rev-vdW-DF2 missed our pass mark (0.2 eV and 25%, with differences under 50% off and 85% right in sign). RPBE met it. Trends between faces are barely tested. No measured case had a halogen, a precursor or a large ligand, or was on Mo or a silicide. That check is of clean faces. Among spectators only two values were checked, water's binding among O on Ru and CO's barrier to burning among O on Rh (with 0.44 of a layer, against the measured 0.5), and the mean absolute error was 0.18 eV (20% of the mean size) in rev-vdW-DF2, 0.33 (37%) in r²SCAN+rVV10, 0.18 (21%) in optB88-vdW and 0.27 (30%) in RPBE. These are too few for a pass."], "members": [{"member": "hfac*, 2 in the cell, or 1.3 a nm² (hfac is hexafluoroacetylacetonate, C5HO2F6)", "note": "On the lowest proposed path DFT found no saddle, and its start relaxed straight to the products. Its own record lists doubts.", "r²SCAN+rVV10": -1.78, "optB88-vdW": -1.53, "RPBE": 0.13}, {"member": "acac*, 3 in the cell, or 1.9 a nm² (acac is acetylacetonate, C5H7O2)", "note": "On the lowest proposed path DFT found no saddle, and its start relaxed straight to the products. Its own record lists doubts.", "r²SCAN+rVV10": -1.99, "optB88-vdW": -1.7, "RPBE": 0.44}, {"member": "Me-amd*, 4 in the cell, or 2.5 a nm² (Me-amd is N,N'-dimethylacetamidinate, C4H9N2)", "note": "The Zn–C distance is already 2.75 Å in the minimum before this saddle, which is past what counts as a bond. Its own record lists doubts.", "r²SCAN+rVV10": -2.22, "optB88-vdW": -1.82, "RPBE": 0.73}, {"member": "C2H5*, 5 in the cell, or 5.0 a nm²", "note": "The saddle's mode hardly changes the reacting Zn–C distance, so it's mainly another motion, such as a turn, a slide or an approach to the slab. Its own record lists doubts.", "rev-vdW-DF2": -0.39, "r²SCAN+rVV10": -0.79, "optB88-vdW": -0.41, "RPBE": 1.68}, {"member": "Cl*, 6 in the cell, or 6.0 a nm²", "note": "Its own record lists doubts.", "rev-vdW-DF2": -0.7, "r²SCAN+rVV10": -0.99, "optB88-vdW": -0.85, "RPBE": 0.66}, {"member": "F*, 10 in the cell, or 9.9 a nm²", "note": "On the lowest proposed path DFT couldn't converge this step's saddle, so the barrier is only an estimate, which may be too high or too low.", "rev-vdW-DF2": -2.83, "r²SCAN+rVV10": -3.21, "optB88-vdW": -3.06, "RPBE": -1.6}, {"member": "Zn*, 16 in the cell, or 15.9 a nm²", "rev-vdW-DF2": -0.26, "r²SCAN+rVV10": -0.62, "optB88-vdW": -0.35, "RPBE": 0.83}]}]}